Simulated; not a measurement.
{"formula": "ZnFe2F6", "space_group": "P2_1/c", "property": "a calculation that gave no result", "of": {"calculation": "magnetocrystalline anisotropy", "settings": {"functional": "r2SCAN", "self-consistent": false}}, "method": {"name": "magnetocrystalline anisotropy, for the crystal as relaxed in r²SCAN+U (U = 2.5 eV on Fe)", "program": "dft"}, "notes": ["The remaining notes are on the crystal's structure and ground state.", "In our tests on five chlorides and bromides, the gap in r²SCAN with a U was up to 1.5 eV too narrow. We have tested no fluoride, whose gap may be several eV too narrow.", "r²SCAN+U can choose the wrong magnetic order, or give one to a crystal that really has none."], "structure": {"cell": {"a": 5.442, "b": 4.821, "c": 10.149, "beta": 121}, "sites": [["Zn", "2a", 0, 0, 0], ["Fe", "4e", 0.3155, 0.0013, 0.8132], ["F", "4e", 0.0044, 0.2256, 0.1687], ["F", "4e", 0.3223, 0.1981, 0.9967], ["F", "4e", 0.3331, 0.7282, 0.6705]], "relaxed_in": "r²SCAN+U (U = 2.5 eV on Fe)", "starting_structure": "a calculated one from the Alexandria database"}, "ground_state": {"method": "r²SCAN+U", "program": "dft", "energy_above_hull_meV_per_atom": 48, "magnetic_order": "antiferromagnetic"}, "notes_on_the_results": {"notes": ["The anisotropy is not settled, since the spins' response to spin–orbit coupling comes out unstable. An unstable response may be the method's fault, or the calculated collinear order may be no minimum.", "The remaining notes are on the crystal's structure and ground state.", "Another structure of this formula, one from Alexandria in space group P4_2/mnm, lies 45 meV per atom below the crystal."]}, "run_times": {"this_calculation": ["r²SCAN single point with force-theorem magnetic anisotropy, stopped by an error, 3 runs (18 atoms, 48 k-points, spin-polarised): 64 to 96 s each on 16 vCPUs, summing to 3.8 min."]}}